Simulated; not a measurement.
{"formula": "Sc2Pd2Ge", "space_group": "C2/c", "property": "relaxed structure and formation energy", "method": {"name": "r²SCAN", "program": "dft", "known_error": "On alloys and other crystals with few anions or none in our tests, it missed measured formation enthalpies by 0.05 eV per atom and volumes by 1.5% on average. Its competing phases and elements may have used any of our builds. Put on one zero, their energies agreed within 0.13 meV per atom in nine of ten, but about one magnetic run in fifty ended in another state."}, "notes": ["A learned potential took the relaxation's first steps, and DFT finished it. No distortion of lower symmetry was looked for, except any that an order of spins or orbitals brings, so the crystal may be unstable against one.", "The hull is built from a list of measured and predicted phases of these elements, in the same method. Most of those were relaxed by a learned potential and then loosely by DFT, which in a few left the potential's cell as it was.", "In our tests the cohesive energies of 22 transition metals missed by 0.4 eV per atom on average, and a compound carries its elements' errors in proportion.", "The states at the Fermi level are averaged over about 0.1 eV.", "The formation energy is relative to hcp Sc (ferromagnetic in r²SCAN, unlike the real metal; the moments lower that metal by about 40 meV per Sc atom), fcc Pd (ferromagnetic in r²SCAN, unlike the real metal; the moments lower that metal by about 10 meV per Pd atom) and diamond Ge.", "Our list of phases has no other structure of this formula, so none was compared."], "values": {"formation_energy_eV_per_atom": -0.907, "energy_above_hull_meV_per_atom": 40, "cohesive_energy_eV_per_atom": 4.93, "band_gap_eV": 0.0, "states_at_fermi_level_per_eV_per_atom": 0.42, "unenhanced_sommerfeld_coefficient_mJ_per_K2_per_mol_of_atoms": 0.99, "density_g_per_cm3": 7.07, "volume_Å3_per_atom": 17.64, "magnetic_order": "none", "dimensions_of_bonding": 3, "is_polar": false, "nearest_neighbours_Å": {"Pd–Ge": 2.59, "Sc–Pd": 2.74}, "neighbours": {"Sc": "6 Pd at 2.74 to 3.28 Å, 3 Ge (1 at 2.86, 1 at 2.90 and 1 at 2.99 Å) and 7 Sc at 3.33 to 3.75 Å", "Pd": "2 Ge at 2.59 and 2.66 Å, 6 Sc at 2.74 to 3.28 Å and 3 Pd (2 at 2.76 and 1 at 3.00 Å)", "Ge": "4 Pd (2 at 2.59 and 2 at 2.66 Å) and 6 Sc (2 at 2.86, 2 at 2.90 and 2 at 2.99 Å)"}, "lowest_mixture_of_other_formulas": [{"formula": "ScPdGe", "space_group": "P-62m", "share_of_atoms": 0.6, "formation_energy_eV_per_atom": -0.973, "structure_is_from": "the Materials Project"}, {"formula": "ScPd", "space_group": "Pm-3m", "share_of_atoms": 0.4, "formation_energy_eV_per_atom": -0.908, "structure_is_from": "the Materials Project"}], "energy_above_that_mixture_meV_per_atom": 40}, "structure": {"cell": {"a": 9.147, "b": 5.829, "c": 7.054, "beta": 110.22}, "sites": [["Sc", "8f", 0.1649, 0.11, 0.1583], ["Pd", "8f", 0.1142, 0.373, 0.4623], ["Ge", "4e", 0, 0.7342, 0.25]], "relaxed_in": "r²SCAN", "before_relaxation": {"source": "a calculated one from the Alexandria database", "space_group": "C2/c", "cell": {"a": 9.241, "b": 5.823, "c": 7.095, "beta": 110.02}, "sites": [["Sc", "8f", 0.1645, 0.1115, 0.1566], ["Pd", "8f", 0.1151, 0.3732, 0.4635], ["Ge", "4e", 0, 0.7359, 0.25]]}}, "notes_on_the_results": {"notes": ["No lower state came from starting with parallel spins."]}, "run_times": {"relaxation_and_ground_state": ["The learned potential PET-MAD, first guess at the structure, which DFT may not use (10 atoms): 17 s on 4 vCPUs (AMD EPYC).", "r²SCAN single point, 2 runs (10 atoms): 14 s (192 k-points, light settings) and 16 s (48 k-points, spin-polarised) on 4 vCPUs (AMD EPYC).", "r²SCAN single point, 3 runs (10 atoms): from 6 s (192 k-points, spin-polarised, light settings) to 12 s (567 k-points) on 16 vCPUs (AMD EPYC), summing to 30 s.", "r²SCAN relaxation (10 atoms, 240 k-points, 7 steps): 19 s on 16 vCPUs (AMD EPYC).", "r²SCAN single point with band energies (10 atoms, 297 k-points, bands at 375 k-points): 16 s on 16 vCPUs (AMD EPYC).", "Together these used 20 vCPU-minutes."]}}